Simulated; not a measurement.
{"title": "The residual resistivity of MoSi2 (C11b) with a long-range order of 0.90", "composition, at.%": {"Mo": 33.3, "Si": 66.7}, "the perfect crystal": "MoSi2 (C11b), I4/mmm (139)", "series": ["The residual resistivity of MoSi2 (C11b) as it loses its order", "The residual resistivity of silicides with a long-range order of about 0.9"], "method": "The Kubo–Greenwood formula, summed by our own script on the levels and velocities of plane-wave PAW DFT in VASP 6.6.1, in PBEsol, r²SCAN and LDA, all on structures that PBEsol relaxed at 400 eV on 2×2×2 k-points. Each method has one self-consistent run on each cell, on 8 other inequivalent k-points, at 400 eV, with a Gaussian smearing of 0.1 eV and the PBE PAW datasets Si and Mo. The moments are collinear and began parallel, but were free to turn over, and no other magnetic order was tried. Each spin's resistivity is fitted alone, and the two are combined in parallel, as if no spin flipped. PBEsol comes first, since r²SCAN tends to overestimate metals' moments. Since weak moments are easily lost, each run's charge first settled without spin, and moments of 1.2 μB on each Mo then had 20 steps of plain mixing, before Pulay's. The atoms' relaxation had no spin. The perfect crystal was run without spin. A periodic cell conducts perfectly by itself, so each one's conductivity, as a mean over directions, was summed with an added scattering rate η of 0.1 to 0.5 eV (a Lorentzian's half width), and fitted to 1/(ρ + aη) + cη. The result is the cells' mean ρ, and the extrapolation is our own. The atoms are at rest, so it leaves out phonons, as well as grain boundaries, surfaces, spin–orbit coupling and localisation beyond the cell.", "structures found by": "Three supercells of different shapes each had 63 Mo and 126 Si sites. In each, 4 random atoms of each element swapped places. The long-range order is 1 less the shares of each element's sites that hold the other, so that 0 is random. Each cell was shaken and relaxed on the learned potential PET-MAD, and PBEsol then relaxed its atoms and its cell. The disorder is frozen in, and wasn't annealed. We didn't calculate whether the crystal would hold so much, or would hold it in this form, so a real film may instead have other defects, clusters or a second phase.", "our tests": "We compared about 680 of our results with about 3 defects for each 100 sites, in PBEsol, with the dilute limit by another method and program, which they needn't match exactly. In hosts with ample carriers, about 530 defects with no spin gave a median of 0.99 times that limit, with four fifths between 0.78 and 1.22 times, and all between 0.3 and 2.5. Another 70 weak scatterers, whose limit is under 5 µΩ·cm, gave 0.8 to 2.3 times, and 34 that were run with spin 0.2 to 1.9. In semimetals and other hosts with few carriers, 46 gave 0.1 to 3.3 times. That leaves out the cases that we call unresolved and ten whose guests lay in another place, and no larger amount was compared. The functionals share these errors, so their spread is no bound on them.", "lab check": "This method narrowly passed its lab check on crystals. r²SCAN (or PBEsol, for three with moments) was off by a factor of 1.32 on average, where our limit for passing is 1.35, against the measured residual resistivities of 21 crystals with 2 to 26% of vacancies or solutes. It gave 0.6 to 1.3 times the measured value, but 3.5 times for one nitride whose perfect crystal is unstable. It put in the right order all ten pairs that differ only in amount, and whose measured values differ by over 20%. None had interstitials or exchanged atoms, and none was of NiAl, TiN, Ru, Mo, Rh or Ir.", "doubts": ["Its moments began parallel, and its electrons' spins never flip. Unaligned moments or spin–orbit coupling could raise the value. r²SCAN tends to overestimate metals' moments.", "Some of these results are doubtful; see the notes after them."], "results": {"PBEsol": {"the residual resistivity, in µΩ·cm": 427, "the same from each cell alone, µΩ·cm": [409, 362, 510], "the same from η of 0.2 to 0.6 eV, µΩ·cm": 429, "the same for each spin alone, along the starting moments and against them, as a mean over the cells with spin, µΩ·cm": [850, 850], "the same for the perfect crystal, which should give zero, µΩ·cm": 3.2, "states at the Fermi level, per eV and atom": 0.24, "the perfect crystal's states there": 0.081, "energy over the perfect crystal, eV per atom": 0.156, "mean and largest size of an atom's moment, μB": [0.0, 0.0], "each cell's net moment and the sum of its atoms' moments' sizes, μB": [[0.0, 0.0], [0.0, 0.0], [0.0, 0.0]]}, "r²SCAN": {"the residual resistivity, in µΩ·cm": 478, "the same from each cell alone, µΩ·cm": [454, 403, 575], "the same from η of 0.2 to 0.6 eV, µΩ·cm": 478, "the same for each spin alone, along the starting moments and against them, as a mean over the cells with spin, µΩ·cm": [950, 960], "the same for the perfect crystal, which should give zero, µΩ·cm": 3.7, "states at the Fermi level, per eV and atom": 0.21, "the perfect crystal's states there": 0.068, "energy over the perfect crystal, eV per atom": 0.167, "mean and largest size of an atom's moment, μB": [0.0, 0.38], "each cell's net moment and the sum of its atoms' moments' sizes, μB": [[0.0, 0.0], [0.5, 0.5], [0.0, 0.0]]}, "LDA": {"the residual resistivity, in µΩ·cm": 419, "the same from each cell alone, µΩ·cm": [400, 357, 501], "the same from η of 0.2 to 0.6 eV, µΩ·cm": 421, "the same for each spin alone, along the starting moments and against them, as a mean over the cells with spin, µΩ·cm": [840, 840], "the same for the perfect crystal, which should give zero, µΩ·cm": 3.1, "states at the Fermi level, per eV and atom": 0.25, "the perfect crystal's states there": 0.082, "energy over the perfect crystal, eV per atom": 0.157, "mean and largest size of an atom's moment, μB": [0.0, 0.0], "each cell's net moment and the sum of its atoms' moments' sizes, μB": [[0.0, 0.0], [0.0, 0.0], [0.0, 0.0]]}}, "the methods' range, as % of their mean": 13, "each element's rough share of the states at the Fermi level within the atoms' spheres, in PBEsol, %": {"Mo": 78, "Si": 22}, "the relaxed cells, in PBEsol": {"density, g/cm³": 6.25, "the perfect crystal's density, g/cm³": 6.35, "swelling over the perfect crystal with as many sites, % by volume (unsure by 0.5 points or more)": 1.5, "the largest principal strain of any cell against the perfect crystal, at equal volumes, % (unsure by up to 2 points)": 0.4, "rms move of the atoms from their sites, Å": 0.13, "shortest and typical distance from an atom of the first element to the nearest of the second, Å": {"Mo–Mo": [2.44, 3.15], "Mo–Si": [2.37, 2.57], "Si–Si": [2.34, 2.58]}}, "the first cell": {"vectors, Å": [[-11.225, 4.782, 3.944], [6.425, 9.615, 7.855], [1.631, 8.012, -11.804]], "atoms, Å": [["Si", 1.65, 8.02, -9.17], ["Si", 1.65, 8.02, -6.59], ["Si", -1.49, 11.15, -9.19], ["Si", -1.58, 11.28, -6.58], ["Si", -1.52, 4.88, -1.14], ["Si", -1.58, 4.79, 1.34], ["Si", 0.05, 6.45, -5.31], ["Si", 0.16, 6.56, -2.58], ["Si", 1.65, 11.19, -9.17], ["Si", 1.64, 11.21, -6.57], ["Si", 1.59, 4.8, -1.29], ["Si", 1.6, 4.78, 1.32], ["Si", -6.37, 12.83, -5.23], ["Si", -6.38, 12.8, -2.63], ["Si", -6.46, 6.48, 2.6], ["Si", -6.32, 6.39, 5.23], ["Si", -4.8, 7.99, -1.28], ["Si", -4.81, 8.01, 1.31], ["Si", -3.15, 9.61, -5.22], ["Si", -3.18, 9.58, -2.61], ["Si", -3.48, 12.52, -8.08], ["Si", -3.23, 12.74, -5.0], ["Si", -3.18, 12.79, -2.56], ["Si", -3.17, 6.43, 2.68], ["Si", -1.61, 7.97, -1.29], ["Si", -1.62, 7.98, 1.34], ["Si", 0.02, 9.62, -5.24], ["Si", 0.04, 9.51, -2.6], ["Si", 0.02, 12.88, -5.25], ["Si", 0.03, 12.79, -2.65], ["Si", 0.0, 6.4, 2.64], ["Si", -0.01, 6.41, 5.23], ["Si", 1.56, 7.97, 1.31], ["Si", 3.24, 9.63, -5.28], ["Si", 3.26, 9.65, -2.84], ["Si", 3.23, 12.82, -5.24], ["Si", 3.19, 12.81, -2.63], ["Si", 3.19, 6.35, 2.65], ["Si", 3.21, 6.4, 5.23], ["Si", -7.98, 11.21, -1.31], ["Si", -8.08, 11.19, 1.3], ["Si", -6.36, 15.98, -5.22], ["Si", -6.38, 16.01, -2.62], ["Si", -6.43, 9.59, 2.63], ["Si", -6.4, 9.57, 5.26], ["Si", -4.79, 11.18, -1.29], ["Si", -4.82, 11.18, 1.3], ["Si", -3.11, 15.97, -5.25], ["Si", -3.19, 16.01, -2.62], ["Si", -3.19, 9.6, 2.63], ["Si", -3.19, 9.59, 5.23], ["Si", -1.59, 11.17, -1.25], ["Si", -1.62, 11.17, 1.28], ["Si", -0.09, 15.9, -5.29], ["Si", 0.02, 16.03, -2.67], ["Si", -0.04, 9.56, 2.65], ["Si", 0.0, 9.58, 5.25], ["Si", 1.66, 10.96, -1.28], ["Si", 1.56, 11.1, 1.31], ["Si", 3.23, 16.01, -5.24], ["Si", 3.26, 16.05, -2.67], ["Si", 3.63, 9.88, 0.16], ["Si", 3.17, 9.62, 2.67], ["Si", 3.2, 9.62, 5.23], ["Si", 4.9, 11.4, -1.28], ["Si", 4.9, 11.59, 1.32], ["Si", 6.44, 16.01, -5.25], ["Si", 6.46, 16.03, -2.66], ["Si", -6.57, 12.7, 2.57], ["Si", -6.48, 12.65, 5.3], ["Si", -4.79, 14.41, -1.29], ["Si", -4.79, 14.39, 1.29], ["Si", -4.78, 17.62, -1.3], ["Si", -4.74, 17.64, 1.3], ["Si", -4.8, 11.18, 6.57], ["Si", -4.81, 11.2, 9.15], ["Si", -3.15, 12.79, 2.62], ["Si", -3.15, 12.78, 5.22], ["Si", -1.62, 14.44, -1.29], ["Si", -1.61, 14.43, 1.3], ["Si", -1.6, 17.59, -1.31], ["Si", -1.59, 17.6, 1.29], ["Si", -1.59, 11.18, 6.55], ["Si", -1.65, 11.16, 9.12], ["Si", 0.27, 13.04, -0.02], ["Si", 0.01, 12.8, 2.65], ["Si", 0.01, 12.78, 5.24], ["Si", 1.67, 14.56, -1.4], ["Si", 1.75, 14.57, 1.37], ["Si", 1.62, 17.62, -1.33], ["Si", 1.64, 17.63, 1.3], ["Si", 1.7, 11.28, 6.52], ["Si", 1.62, 11.19, 9.13], ["Si", 3.12, 12.79, 2.71], ["Si", 4.85, 14.41, -1.29], ["Si", 4.87, 17.63, -1.32], ["Si", -1.55, 8.02, -6.59], ["Si", 4.79, 11.19, 6.56], ["Si", -1.58, 1.58, 1.3], ["Si", 6.59, 12.9, 2.6], ["Si", -0.03, 3.2, -2.63], ["Si", -5.01, 14.05, 3.86], ["Si", -4.81, 14.4, 6.55], ["Si", -4.81, 14.39, 9.15], ["Si", -3.15, 16.0, 2.66], ["Si", -3.15, 16.0, 5.18], ["Si", -3.21, 12.8, 10.48], ["Si", -7.98, 11.2, -6.58], ["Si", -1.59, 14.41, 6.55], ["Si", -8.03, 4.8, 1.29], ["Si", 0.02, 16.05, 2.62], ["Si", 0.02, 16.03, 5.24], ["Si", -4.94, 11.04, -9.26], ["Si", -4.89, 11.09, -6.52], ["Si", -4.82, 4.75, -1.28], ["Si", -4.83, 4.78, 1.27], ["Si", -3.13, 6.48, -5.25], ["Si", -3.2, 6.36, -2.62], ["Si", -3.12, 19.25, 2.6], ["Si", -9.56, 9.65, -2.64], ["Si", -9.62, 6.4, 2.63], ["Si", -9.6, 6.38, 5.23], ["Si", -8.01, 7.99, -1.3], ["Si", -8.03, 8.0, 1.29], ["Si", -6.41, 9.58, -5.21], ["Si", -6.39, 9.59, -2.62], ["Mo", -11.19, 4.79, 3.92], ["Mo", -3.2, 3.19, 0.07], ["Mo", -1.46, 4.93, -4.05], ["Mo", 0.05, 6.43, -7.9], ["Mo", 0.03, 3.17, 0.01], ["Mo", 1.62, 4.82, -3.92], ["Mo", -7.96, 4.77, 3.92], ["Mo", -6.42, 6.39, 0.0], ["Mo", -4.78, 7.99, -3.93], ["Mo", -3.2, 9.65, -7.87], ["Mo", -3.23, 6.4, 0.08], ["Mo", -2.06, 13.9, -6.71], ["Mo", -1.59, 7.99, -3.93], ["Mo", 0.03, 9.61, -7.87], ["Mo", -1.52, 4.77, 3.9], ["Mo", 0.0, 6.41, 0.01], ["Mo", 1.65, 8.03, -4.01], ["Mo", 2.11, 8.43, -1.13], ["Mo", -7.97, 14.4, -3.94], ["Mo", 3.24, 12.8, -7.86], ["Mo", -8.02, 11.08, 4.0], ["Mo", -7.96, 11.21, -3.95], ["Mo", -8.01, 7.97, 3.94], ["Mo", -6.43, 9.6, 0.0], ["Mo", -4.79, 11.18, -3.93], ["Mo", -4.82, 8.1, 3.89], ["Mo", -3.22, 9.59, 0.0], ["Mo", -1.55, 11.17, -3.86], ["Mo", -1.59, 8.0, 3.95], ["Mo", -0.09, 9.56, 0.05], ["Mo", 1.59, 11.24, -3.97], ["Mo", 1.61, 8.0, 3.92], ["Mo", 4.85, 11.23, -3.9], ["Mo", -6.4, 12.78, 7.85], ["Mo", -6.35, 12.77, -0.03], ["Mo", -4.8, 14.42, -3.89], ["Mo", -4.77, 17.58, -3.92], ["Mo", -4.82, 11.22, 3.93], ["Mo", -3.2, 12.79, 0.02], ["Mo", -1.59, 14.39, -3.84], ["Mo", -3.21, 9.6, 7.86], ["Mo", -1.6, 11.2, 3.91], ["Mo", 1.63, 14.43, -3.93], ["Mo", 0.0, 9.61, 7.86], ["Mo", 1.56, 11.19, 3.92], ["Mo", 2.88, 12.82, -0.05], ["Mo", 3.56, 13.12, 5.22], ["Mo", 4.84, 14.41, -3.93], ["Mo", 4.7, 14.17, 1.32], ["Mo", 4.86, 17.6, -3.95], ["Mo", 4.81, 11.16, 3.9], ["Mo", -4.61, 17.66, 3.89], ["Mo", -3.18, 16.02, 0.01], ["Mo", -3.2, 12.8, 7.83], ["Mo", -1.56, 14.41, 3.91], ["Mo", 0.03, 16.01, -0.01], ["Mo", -0.02, 12.8, 7.87], ["Mo", 1.53, 14.43, 3.92], ["Mo", 3.23, 16.08, -0.04], ["Mo", -3.16, 19.22, -0.02], ["Mo", -3.21, 16.0, 7.84], ["Mo", -1.54, 17.63, 3.93], ["Mo", 0.02, 19.19, -0.01]]}, "notes_on_the_results": {"doubts": ["Above about 300 µΩ·cm, localisation and the functionals' too small gaps matter, so the true value may be far higher.", "The perfect crystal has few or slow carriers, which so few k-points sample poorly, so with few or weak defects the value may be off severalfold."]}, "run_times": ["relaxations with the learned potential PET-MAD, and not DFT, 4 runs (189 atoms): 90 to 276 s each on 4 vCPUs (AMD EPYC, Intel Xeon).", "PBEsol relaxation, in VASP, 5 runs (189 atoms): 218 to 25,210 s each on 32 vCPUs (AMD EPYC, Intel Xeon).", "r²SCAN single point with optical matrix elements, in VASP, 6 runs (189 atoms): 730 to 6,735 s each on 32 vCPUs (AMD EPYC, Intel Xeon).", "PBEsol single point with optical matrix elements, in VASP, 6 runs (189 atoms): 649 to 3,717 s each on 32 vCPUs (AMD EPYC, Intel Xeon).", "LDA single point with optical matrix elements, in VASP, 6 runs (189 atoms): 639 to 3,709 s each on 32 vCPUs (AMD EPYC, Intel Xeon)."]}